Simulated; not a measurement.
{"formula": "C12H18MnO14S2", "space_group": "P-1", "property": "relaxed structure and formation energy", "method": {"name": "r²SCAN+U+rVV10 (U = 1.7 eV on Mn)", "program": "dft", "known_error": "On molecular and organic crystals with hydrogen in our tests, none with a Hubbard U, it put 14 formation energies 0.1 eV per atom below their measured enthalpies, and made volumes 5% too small, on average. Its competing phases and elements may have used any of our builds. Put on one zero, their energies agreed within 0.13 meV per atom in nine of ten, but about one magnetic run in fifty ended in another state."}, "notes": ["The hull is built from a list of measured and predicted phases of these elements, in the same method. Most of those were relaxed by a learned potential and then loosely by DFT, which in a few left the potential's cell as it was.", "The energies of the metals with a U, and of O₂, F₂ and Cl₂, each have a shift that is fitted to measured formation enthalpies.", "The formation energy leaves out zero-point energy, which matters with so much hydrogen.", "An organic compound can lie far above the hull and still keep, since its bonds change only over high barriers.", "The groups are judged by their atoms' distances, and leave out bonds to metals.", "A label such as H1 counts that element's sites, in the structure's order.", "Our list of phases has no other structure of this formula, so none was compared.", "In our tests on oxides of divalent Mn or Ni, the gap in r²SCAN with a U was mostly too narrow, by up to 1.8 eV.", "r²SCAN+U+rVV10 can choose the wrong magnetic order, or give one to a crystal that really has none."], "caution": "Some of these results are doubtful; see the notes after them.", "structure": {"cell": {"a": 6.432, "b": 8.048, "c": 9.721, "alpha": 65.9, "beta": 86.64, "gamma": 79.98}, "sites": [["Mn", "1a", 0, 0, 0], ["H", "2i", -0.0042, 0.4672, 0.7415], ["H", "2i", 0.0759, 0.0703, 0.2548], ["H", "2i", 0.1243, 0.0321, 0.7074], ["H", "2i", 0.2422, 0.55, 0.9009], ["H", "2i", 0.3315, 0.1746, 0.0144], ["H", "2i", 0.3053, 0.74, 0.1816], ["H", "2i", 0.2906, 0.1583, 0.4319], ["H", "2i", 0.3227, 0.7155, 0.031], ["H", "2i", 0.3595, 0.1476, 0.8612], ["C", "2i", 0.1257, 0.5429, 0.6997], ["C", "2i", 0.2558, 0.5872, 0.7811], ["C", "2i", 0.3997, 0.7119, 0.5418], ["C", "2i", 0.4133, 0.6847, 0.6925], ["C", "2i", 0.4383, 0.2509, 0.2371], ["C", "2i", 0.4715, 0.2027, 0.5912], ["O", "2i", 0.0248, 0.9754, 0.786], ["O", "2i", 0.2216, 0.7262, 0.1072], ["O", "2i", 0.269, 0.1283, 0.9502], ["O", "2i", 0.2837, 0.1731, 0.3159], ["O", "2i", 0.3116, 0.1374, 0.5741], ["O", "2i", 0.4614, 0.2712, 0.1044], ["O", "2i", 0.4774, 0.8012, 0.2855], ["S", "2i", 0.1917, 0.6207, 0.5147]], "relaxed_in": "r²SCAN+U+rVV10 (U = 1.7 eV on Mn)", "before_relaxation": {"source": "a measured one from the Crystallography Open Database", "space_group": "P-1", "cell": {"a": 6.508, "b": 8.492, "c": 9.809, "alpha": 66.62, "beta": 86.9, "gamma": 82.23}, "sites": [["Mn", "1a", 0, 0, 0], ["H", "2i", 0.0204, 0.4844, 0.7282], ["H", "2i", 0.071, 0.0816, 0.2177], ["H", "2i", 0.1271, 0.0061, 0.7353], ["H", "2i", 0.2293, 0.5562, 0.8948], ["H", "2i", 0.2793, 0.1721, 0.0133], ["H", "2i", 0.2814, 0.7498, 0.1706], ["H", "2i", 0.288, 0.1637, 0.4039], ["H", "2i", 0.3151, 0.7504, 0.0423], ["H", "2i", 0.3573, 0.1471, 0.8819], ["C", "2i", 0.1324, 0.5474, 0.6946], ["C", "2i", 0.2491, 0.5861, 0.7934], ["C", "2i", 0.4038, 0.7108, 0.5453], ["C", "2i", 0.4172, 0.6898, 0.6923], ["C", "2i", 0.4354, 0.2438, 0.2373], ["C", "2i", 0.4674, 0.2059, 0.5877], ["O", "2i", 0.0166, 0.9825, 0.7857], ["O", "2i", 0.2124, 0.7484, 0.1], ["O", "2i", 0.263, 0.1331, 0.9476], ["O", "2i", 0.2846, 0.1664, 0.3165], ["O", "2i", 0.3088, 0.1398, 0.5719], ["O", "2i", 0.4614, 0.2614, 0.1084], ["O", "2i", 0.4843, 0.795, 0.2915], ["S", "2i", 0.2021, 0.6178, 0.5193]]}}, "values": {"formation_energy_eV_per_atom": -0.804, "energy_above_hull_meV_per_atom": 106, "band_gap_eV": 1.92, "gap_is_direct": false, "least_direct_gap_eV": 1.95, "density_g_per_cm3": 1.86, "volume_Å3_per_atom": 9.62, "magnetic_order": "ferromagnetic", "kind_of_order_is_decided_in_this_method": false, "net_moment_μB_per_formula_unit": 5.0, "covalent_groups_of_non_metals_per_formula_unit": {"C6H3O4S": 2, "H2O": 6}, "dimensions_of_bonding": 0, "is_polar": false, "nearest_neighbours_Å": {"H–O": 0.97, "H–C": 1.08, "C–O": 1.24, "C–C": 1.37, "C–S": 1.7, "Mn–O": 2.1}, "neighbours": {"Mn": "6 O (2 at 2.10, 2 at 2.16 and 2 at 2.28 Å) [MnO₆ octahedron]", "H1 and H4": "1 C at 1.08 Å", "H2, H3, H6 and H8": "1 O at 0.97 to 0.98 Å, facing 1 O at 1.77 to 1.92 Å (O–H···O 168 to 176°)", "H5 and H9": "1 O at 0.98 to 0.99 Å, facing 1 O at 1.67 to 1.71 Å (O–H···O 172 to 174°)", "H7": "2 O at 1.09 and 1.33 Å (177° apart)", "C1": "1 H at 1.08 Å, 1 C at 1.37 Å and 1 S at 1.70 Å (C–C–S 112°)", "C2": "1 H at 1.08 Å and 2 C at 1.37 and 1.42 Å (C–C–C 113°)", "C3": "2 C at 1.40 and 1.48 Å (133° apart) and 1 S at 1.71 Å", "C4": "3 C (1 at 1.40, 1 at 1.42 and 1 at 1.48 Å)", "C5 and C6": "2 O at 1.24 to 1.30 Å (121 to 123° apart) and 1 C at 1.48 Å", "O1, O2 and O3": "2 H at 0.97 to 0.99 Å (105 to 109° apart) and 1 Mn at 2.10 to 2.28 Å", "O4": "1 H at 1.09 Å and 1 C at 1.30 Å", "O5": "1 C at 1.28 Å and 1 H at 1.33 Å", "O6 and O7": "1 C at 1.24 to 1.25 Å", "S": "2 C at 1.70 and 1.71 Å (93° apart)"}, "lowest_mixture_of_other_formulas": [{"formula": "H2O", "space_group": "R-3", "share_of_atoms": 0.575, "formation_energy_eV_per_atom": -1.085, "structure_is_from": "the Materials Project"}, {"formula": "C", "share_of_atoms": 0.213}, {"formula": "MnCO3", "space_group": "R-3c", "share_of_atoms": 0.106, "formation_energy_eV_per_atom": -1.842, "structure_is_from": "the Materials Project"}, {"formula": "CO2", "space_group": "Pa-3", "share_of_atoms": 0.064, "formation_energy_eV_per_atom": -1.419, "structure_is_from": "the Materials Project"}, {"formula": "S", "share_of_atoms": 0.043}], "energy_above_that_mixture_meV_per_atom": 106}, "measured": ["Measured at an unlisted temperature: a = 6.508 Å, b = 8.492 Å, c = 9.809 Å, α = 66.62°, β = 86.90° and γ = 82.23° (Zhao et al., Zeitschrift für Kristallographie - New Crystal Structures, 2016; COD 8106814). The relaxed volume is 8.3% smaller. In the measured cell, the relaxed fractional coordinates put every atom but H within 0.18 Å of its measured place, and every H within 0.36 Å. A measured place of H is often rough, above all where it was found with X-rays, which hardly see H and put it too near the atom that it is bonded to."], "notes_on_the_results": {"notes": ["DFT reaches this structure both by itself and after a learned potential has taken the relaxation's first steps. No distortion of lower symmetry was looked for, except any that an order of spins or orbitals brings, so the crystal may be unstable against one.", "The lowest orders that were compared lie within 1 meV per magnetic atom of each other, so in this method the crystal would order only below about 10 K, if at all, unless other pairs of spins couple more strongly.", "Its volume ends 8% smaller than in the measured structure from which it began. The calculation leaves out thermal and zero-point expansion.", "The strongest bonds, judged by their lengths, form separate MnO₆H₁₂ and C₆H₃O₄S groups, and the shortest contact between those is H–O at 1.67 Å. Between atoms other than H it is O–O at 2.66 Å.", "The formation energy is relative to Mn's fitted energy, H₂ molecules, graphite, O₂'s fitted energy and orthorhombic S₈.", "The magnetic order is undecided, since the lowest states are too close to rank with confidence.", "Occupations of the d shells' natural orbitals, out of 1 for each spin, with U = 1.7 eV on Mn: Mn, majority 1.00 × 3, 0.99 × 2 and minority 0.09, 0.07, 0.03, 0.02, 0.01.", "The band gap is indirect, from the zone-boundary point k = (0, 0, 0.5) to the zone-boundary point k = (0.5, 0.5, 0.5). Both edges of the gap belong to the majority spin. The least direct gap within one spin lies at the zone-boundary point k = (0.5, 0.5, 0.5). Here k is in the reciprocal axes of the conventional cell."]}, "run_times": {"relaxation_and_ground_state": ["The learned potential PET-OMat, first guess at the structure, which DFT may not use (47 atoms): 34 s on 4 vCPUs (AMD EPYC).", "r²SCAN+U+rVV10 single point, 22 runs (spin-polarised): from 9 s (47 atoms, 24 k-points, light settings) to 36 s (94 atoms, 48 k-points, light settings) on 16 vCPUs (AMD EPYC), summing to 6.4 min.", "r²SCAN+U+rVV10 relaxation, 9 runs (spin-polarised): from 13 s (47 atoms, 18 k-points, 2 steps) to 69 s (94 atoms, 12 k-points, 15 steps) on 16 vCPUs (AMD EPYC), summing to 5.8 min.", "r²SCAN+U+rVV10 single point with band energies, 3 runs (47 atoms, 96 k-points, spin-polarised): from 40 s (bands at 31 k-points) to 61 s (bands at 116 k-points) on 16 vCPUs (AMD EPYC), summing to 2.4 min.", "Together these used 4.0 vCPU-hours."]}}